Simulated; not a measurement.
{"formula": "NiPdSe2", "space_group": "P-1", "property": "band gap", "method": {"name": "HSE06, without phonons or spin–orbit coupling", "program": "dft", "known_error": "In our tests on 44 magnetic insulators of 3d metals, HSE06 missed the measured gap, mostly an edge of absorption, by 0.7 eV on average, and was usually too wide."}, "notes": ["Whether the gap is direct is judged in the zone of the magnetic cell, which is twice as large as the crystal's primitive cell and folds its bands.", "HSE06 can open a false gap in a magnetic chalcogenide, pnictide or intermetallic compound of V, Cr, Fe, Co or Ni that is really a metal, or make a real gap far too wide: in one of our tests three times the measured one.", "The remaining notes are on the crystal's structure and ground state.", "r²SCAN can give a metal moments that are too large, or that the real one lacks, and can choose the wrong order."], "caution": "The crystal's structure or ground state is in some doubt; see the notes after the results.", "values": {"band_gap_eV": 0.58, "gap_type": "indirect", "least_direct_gap_eV": 0.71}, "structure": {"cell": {"a": 5.145, "b": 5.456, "c": 6.353, "alpha": 87.32, "beta": 69.77, "gamma": 83.14}, "sites": [["Ni", "2i", 0.2339, 0.0837, 0.5211], ["Pd", "1a", 0, 0, 0], ["Pd", "1h", 0.5, 0.5, 0.5], ["Se", "2i", 0.027, 0.7206, 0.695], ["Se", "2i", 0.4489, 0.1653, 0.7828]], "relaxed_in": "r²SCAN", "starting_structure": "a calculated one from the Alexandria database"}, "ground_state": {"method": "r²SCAN", "program": "dft", "energy_above_hull_meV_per_atom": 105, "band_gap_eV": 0.0, "magnetic_order": "antiferromagnetic"}, "notes_on_the_results": {"notes": ["The structure was relaxed as a metal's, since r²SCAN leaves it no gap.", "The remaining notes are on the crystal's structure and ground state.", "The ground state's bands, in r²SCAN, touch or overlap only slightly, and that functional can close a real gap."]}, "run_times": {"this_property": ["HSE06 single point with band energies, 4 runs (16 atoms, 56 k-points, spin-polarised): from 87 s (bands at 12 k-points) to 2.5 min (bands at 14 k-points) on 32 vCPUs, summing to 7.2 min.", "PBEsol+U single point, 2 runs (16 atoms, 12 k-points, spin-polarised): 11 s each on 4 vCPUs (AMD EPYC).", "PBEsol+U search for the lowest filling of the orbitals (16 atoms, 12 k-points, spin-polarised, light settings): 41 s on 4 vCPUs (AMD EPYC).", "Together these used 3.9 vCPU-hours."]}}